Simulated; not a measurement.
{"formula": "BaZn2O3", "space_group": "Immm", "property": "point defect", "of": {"defect": "Al on Zn's site"}, "method": {"name": "r²SCAN supercell at one k-point, searched from several starting structures in PBEsol, relaxed in VASP, given its energies by single points in our DFT code, corrected for its size, and set against HSE06's band edges", "program": "VASP 6.6.1 for the supercells' structures, with our DFT code for their energies, our DFT code for the band edges and the permittivity, and pydefect 0.10.1 for the correction", "known_error": "Twenty donors' levels were 0.15 eV from measured ones on average, but the seven deeper than 0.1 eV were 0.4 off and the worst 1.4; formation energies were 0.5 eV off for Schottky and Frenkel pairs, nearly all in halides, and a like calculation of neutral oxygen vacancies was 0.8 eV off. All those tests but the oxygen vacancies' had VASP's energies for the supercells, and not our DFT code's. The cells weren't relaxed again in our DFT code, which would usually change the energies only slightly."}, "notes": ["Charges from +1 to −1 were calculated, in a supercell of 54 atoms whose images lie 9.9 Å apart. There, at one mean-value k-point, away from Γ, VASP relaxed ten defect structures with PBEsol, and then, with r²SCAN, the best at each charge that the defect held. A relaxation stops, often at its first step in the second functional, once it is predicted to gain under 4 meV more in the first or 8 meV in the second, and that gain is counted. One that runs out of steps may have up to 50 meV left. The size correction (after Kumagai and Oba) uses a static permittivity of 16 to 39 by axis.", "The remaining notes are on the crystal's structure and ground state.", "The gap of an oxide of Zn, Cd, In or tetravalent Sn in r²SCAN is often half the real one."], "caution": "Some of these results are doubtful; see the notes after them.", "structure": {"cell": {"a": 3.531, "b": 4.31, "c": 10.47}, "sites": [["Ba", "2a", 0, 0, 0], ["Zn", "4i", 0, 0, 0.3111], ["O", "2c", 0.5, 0.5, 0], ["O", "4j", 0.5, 0, 0.2146]], "relaxed_in": "r²SCAN", "starting_structure": "a calculated one from the Alexandria database"}, "values": {"host_band_gap_eV": 3.15, "stable_charges": [1, 0], "further_charges_may_be_stable": true, "transition_levels": [{"charges": "+1/0", "above_valence_band_eV": 3.14, "below_conduction_band_eV": 0.01, "kind": "shallow donor"}], "formation_energy_with_fermi_level_at_valence_band_top_eV": {"+1": -1.75, "0": 1.39}, "formation_energy_with_fermi_level_in_mid_gap_eV": -0.18, "growth_for_these_energies": {"favours_the_defect": "most", "chemical_potentials_from_elements_at_0_K_eV": {"Al": -3.9, "Zn": -0.04}, "in_equilibrium_with": ["the phases into which the crystal would decompose, in its place", "solid ZnO from the Materials Project", "solid BaZnO₂ from the Materials Project", "solid BaZn₁₃ from the Materials Project", "solid Ba₃Al₄O₉ (structure by analogy)"]}}, "ground_state": {"method": "r²SCAN", "program": "our DFT code", "energy_above_hull_meV_per_atom": 23, "magnetic_order": "none"}, "notes_on_the_results": {"notes": ["Aligned by the mean electrostatic potential, HSE06's valence-band top lies 0.84 eV below r²SCAN's, and its conduction-band bottom 0.24 eV above r²SCAN's, whose gap is 2.07 eV with the supercell's settings. Unless it is said below, a deep level stays put while those edges move, so its depth changes by that edge's shift.", "The formation energies and levels are from single points in our DFT code with r²SCAN, at the same k-point, on the structures that VASP relaxed: the perfect cell's and the defect's at a charge of +1. The elements' energies are our DFT code's too, as the chemical potentials are. The structures, the spins, the orbitals that decide which states count and the band masses are VASP's. So are r²SCAN's own gap and band edges above.", "The level (+1/0) is shallow: no deeper state of its electron was found by a search that began in PBEsol, and a hydrogen-like model with a calculated band mass of 0.32 free-electron masses binds it by under 0.01 eV.", "At a charge of +1, it has 5 O at 1.83 to 1.96 Å, where Zn had 5 O at 1.98 to 2.17 Å.", "These energies put the crystal 23 meV per atom above its competing phases of other formulas, which is within the functional's error, so it is taken as level with them, which narrows the chemical potentials' range or fixes them.", "At a charge of −1 the extra electrons spread widely from each of the search's usual starting structures that settled in PBEsol, whose conduction band lies too low. So four distorted starting structures were relaxed again at a k-point where that band lies 0.47 eV higher. None gave a settled structure with those electrons localised in the gap. A DX centre isn't ruled out.", "O₂ is taken as no richer than at 1000 K and 1 bar, and all else is at 0 K. With the Fermi level less than 1.75 eV above the valence-band top its energy is below zero, so it would form until it had pushed the Fermi level back.", "Only the nearest neighbours are listed, so longer bonds may be left out. HSE06 often makes so wide a gap too narrow, by a few tenths of an eV or, in the widest, by over 2 eV, so levels may lie further from one edge or both than is given, and one just inside the true gap may be missed. The edges' error also passes into the formation energies of charged states, and of those with a shallow or localised carrier."]}, "run_times": {"this_property": ["Our DFT code, r²SCAN single point, 3 runs: from 3 s (6 atoms, 128 k-points) to 26 s (54 atoms, 1 k-point) on 4 vCPUs, summing to 44 s.", "Our DFT code, HSE06 single point (6 atoms, 128 k-points): 16 s on 16 vCPUs (AMD EPYC).", "Our DFT code, r²SCAN single point with band energies (6 atoms, 243 k-points, bands at 4 k-points): 7 s on 4 vCPUs (Intel Xeon).", "Our DFT code, r²SCAN DFPT Γ-point phonons, permittivity and Born charges with their ground state (6 atoms, 200 k-points, further k-points of its own for the field's response): 15 s on 16 vCPUs (AMD EPYC).", "pydefect, finite-size charge corrections, 9 runs: 2 s each on 4 vCPUs (AMD EPYC), summing to 18 s.", "Its runs, timed or not, include those on the perfect crystal, and any on an element, but not those behind its hull of competing phases."]}}